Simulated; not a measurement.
{"formula": "Rb3CaMn2F9", "space_group": "P-3m1", "property": "electric field gradients and quadrupole couplings", "method": {"name": "r²SCAN+U (U = 1.7 eV on Mn)", "program": "dft", "known_error": "In our tests on 74 crystals, none a known magnet or with a U, 83 quadrupole couplings lay typically 10% from the measured ones, but small ones can be far off, and in four salts with nearly degenerate d orbitals Fe's Mössbauer splittings were mostly 1.6 to 3 times too large."}, "notes": ["The gradients are for atoms at rest. Vzz is the tensor's principal value of largest size. A coupling is the size of eQVzz/h, for the isotope's tabulated quadrupole moment Q (Stone, IAEA, INDC(NDS)-0833, 2021). A site's number counts its element's sites in the structure's order.", "The gradients are those of the magnetic state, whose order, uneven filling of the orbitals or slight distortion can give a site a gradient or an asymmetry that the structure's symmetry forbids. Where it makes a site's atoms differ, the largest is given. An NQR line leaves out the hyperfine field of that order, which would split it.", "The remaining notes are on the crystal's structure and ground state.", "In our tests on five chlorides and bromides, the gap in r²SCAN with a U was up to 1.5 eV too narrow. We have tested no fluoride, whose gap may be several eV too narrow.", "r²SCAN+U can choose the wrong magnetic order, or give one to a crystal that really has none."], "values": {"sites": {"Rb1": {"Vzz_1e21_V_per_m2": 0.72, "asymmetry": 0.0, "isotope": "87Rb", "quadrupole_coupling_size_MHz": 2.34, "highest_NQR_line_MHz": 1.17}, "Rb2": {"Vzz_1e21_V_per_m2": -0.28, "asymmetry": 0.0, "isotope": "87Rb", "quadrupole_coupling_size_MHz": 0.898, "highest_NQR_line_MHz": 0.449}, "Ca": {"Vzz_1e21_V_per_m2": -0.27, "asymmetry": 0.0, "isotope": "43Ca", "quadrupole_coupling_size_MHz": 0.266, "highest_NQR_line_MHz": 0.057}, "Mn": {"Vzz_1e21_V_per_m2": 0.112, "asymmetry": 0.0, "Vzz_axis": "along c", "isotope": "55Mn", "quadrupole_coupling_size_MHz": 0.894, "highest_NQR_line_MHz": 0.268}, "F1": {"Vzz_1e21_V_per_m2": 6.19, "asymmetry": 0.01}, "F2": {"Vzz_1e21_V_per_m2": 3.4, "asymmetry": 0.01}}}, "structure": {"cell": {"a": 6.091, "c": 7.469}, "sites": [["Rb", "1a", 0, 0, 0], ["Rb", "2d", "1/3", "2/3", 0.3289], ["Ca", "1b", 0, 0, 0.5], ["Mn", "2d", "1/3", "2/3", 0.8385], ["F", "3e", 0.5, 0, 0], ["F", "6i", 0.1712, 0.8288, 0.6736]], "relaxed_in": "r²SCAN+U (U = 1.7 eV on Mn)", "starting_structure": "a calculated one from the Alexandria database"}, "ground_state": {"method": "r²SCAN+U", "program": "dft", "energy_above_hull_meV_per_atom": 1, "magnetic_order": "antiferromagnetic"}, "notes_on_the_results": {"notes": ["By Löwdin's projections, Mn's d orbitals hold 5.20 electrons, and dxy + dx²−y² − (dxz + dyz)/2 − dz² is 0.00, with z along the axis of Vzz. These counts move charge from anions to cations, so they compare only between sites with like neighbours, and to about 0.03 electron. A positive imbalance makes Vzz more positive, but uneven p orbitals, which aren't counted, often outweigh it."]}, "run_times": {"this_property": ["r²SCAN+U single point with electric field gradients (15 atoms, 144 k-points, spin-polarised): 80 s on 4 vCPUs (Intel Xeon).", "r²SCAN+U single point (15 atoms, 144 k-points, spin-polarised): 84 s on 4 vCPUs (Intel Xeon).", "Together these used 11 vCPU-minutes."]}}